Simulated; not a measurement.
{"formula": "La6Ir4Pd", "space_group": "I-42m", "property": "plasma frequency and Fermi velocity", "method": {"name": "r²SCAN", "program": "The DFT code and BoltzTraP2 26.3.1", "known_error": "In our tests on 28 metals, its plasma frequencies missed the measured ones by 13% in the median and were mostly too high, most of all in the magnets Fe and FeSn, at 1.7 and 2.6 times the measured."}, "notes": ["BoltzTraP2 interpolated the bands from 3434 irreducible k-points. The sums over the Fermi surface are at 300 K, without spin–orbit coupling. The plasma frequency is Drude's, unscreened. All electrons are taken to have one mean free path λ, which isn't calculated. Correlations that make electrons heavier are left out."], "structure": {"cell": {"a": 5.854, "c": 16.509}, "sites": [["La", "4c", 0, 0.5, 0], ["La", "8i", 0.2334, 0.2334, 0.3214], ["Ir", "8i", 0.2301, 0.2301, 0.1385], ["Pd", "2a", 0, 0, 0]], "relaxed_in": "r²SCAN", "starting_structure": "a calculated one from the Alexandria database"}, "values": {"plasma_frequency_eV": 3.03, "rms_fermi_velocity_1e5_m_per_s": 3.98, "resistivity_times_mean_free_path_1e-16_ohm_m2": 22.8, "lowest_plasma_frequency_eV": 2.71, "highest_plasma_frequency_eV": 3.18, "resistivity_times_mean_free_path_along_best_axis_1e-16_ohm_m2": 21.1, "resistivity_times_mean_free_path_along_worst_axis_1e-16_ohm_m2": 27.3}, "ground_state": {"method": "r²SCAN", "program": "dft", "energy_above_hull_meV_per_atom": 80, "magnetic_order": "none"}, "notes_on_the_results": {"notes": ["The plasma frequency is 3.18 eV in the ab plane and 2.71 along c, with a root mean square of 3.03. On their own k-mesh, these sums have 0.57 states per eV and atom at the Fermi level.", "The resistivity times λ is 21.1 × 10⁻¹⁶ Ω m² in the ab plane and 27.3 along c, with a harmonic mean of 22.8."]}, "run_times": {"this_property": ["r²SCAN single point with band energies (11 atoms, 147 k-points, bands at 34 k-points): 26 s on 4 vCPUs (AMD EPYC).", "r²SCAN single point with band energies, 14 runs (11 atoms, 147 k-points): from 21 s (bands at 87 k-points) to 3.3 min (bands at 859 k-points) on 16 vCPUs, summing to 15 min.", "BoltzTraP2, band interpolation and Boltzmann transport, 5 runs (11 atoms, 6 bands): from 3 s (34 irreducible k-points) to 11 s (1,237 irreducible k-points) on 4 vCPUs (Intel Xeon), summing to 25 s.", "BoltzTraP2, band interpolation and Boltzmann transport (11 atoms, 6 bands, 3,434 irreducible k-points): 55 s on 32 vCPUs (AMD EPYC).", "Together these used 4.5 vCPU-hours."]}}